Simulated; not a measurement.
{"formula": "Cu5Au7Sn", "space_group": "Imm2", "property": "Mössbauer parameters", "of": {"nucleus": "119Sn"}, "method": {"name": "r²SCAN", "program": "dft", "known_error": "In our tests its isomer shifts missed 27 measured ones by 0.12 mm/s on average, and its splittings were typically a quarter off, and too large for tin(II)."}, "notes": ["The parameters are for atoms at rest. Velocities are for the γ ray of 23.87 keV. The splitting has the sign of eQVzz, for the excited level's tabulated quadrupole moment Q of −132 mb (Stone, IAEA, INDC(NDS)-0833, 2021).", "The isomer shift is against CaSnO₃ or SnO₂, from the density at the nucleus by a straight line that is fitted to the measured shifts of 27 sites. How well it ranks similar crystals hasn't been tested.", "Spin–orbit coupling is left out, which can move the gradients at and beside Au and Sn. In our tests it moved some heavy elements' by next to nothing, and Bi's in Bi₂Se₃ by over half.", "Where the asymmetry is near 1, the signs and Vzz's axis say little."], "structure": {"cell": {"a": 5.287, "b": 8.804, "c": 9.02}, "sites": [["Cu", "2a", 0, 0, 0], ["Cu", "8e", 0.2507, 0.2427, 0.0103], ["Au", "2a", 0, 0, 0.521], ["Au", "2b", 0, 0.5, 0.611], ["Au", "2b", 0, 0.5, 0.9409], ["Au", "4d", 0, 0.1666, 0.2531], ["Au", "4d", 0, 0.1956, 0.766], ["Sn", "2b", 0, 0.5, 0.2898]], "relaxed_in": "r²SCAN", "starting_structure": "a calculated one from the Alexandria database"}, "values": {"sites": {"Sn": {"isomer_shift_mm_per_s": 2.9, "quadrupole_splitting_mm_per_s": 0.57, "Vzz_1e21_V_per_m2": -6.21, "asymmetry": 0.82, "Vzz_axis": "along b (towards a neighbouring Au)"}}}, "ground_state": {"method": "r²SCAN", "program": "dft", "energy_above_hull_meV_per_atom": 71, "magnetic_order": "none"}, "notes_on_the_results": {"notes": ["By Löwdin's projections, Sn's valence shell holds 1.84 s and 2.63 p electrons, of which the p orbital along the axis of Vzz holds 0.92 electrons, and the two across it 0.86 each on average. These counts move charge from anions to cations, so they compare only between sites with like neighbours, and to about 0.03 electron. In our tests an imbalance of under 0.2 electron followed the gradient poorly. In a few test crystals an s electron was worth about +3.6 mm/s of shift, and a p electron −0.4."]}, "run_times": {"this_property": ["r²SCAN single point with electric field gradients, 2 runs (13 atoms): 31 s (500 k-points) and 78 s (1,008 k-points) on 16 vCPUs (Intel Xeon).", "r²SCAN single point (13 atoms, 500 k-points): 53 s on 16 vCPUs (Intel Xeon).", "Together these used 43 vCPU-minutes."]}}